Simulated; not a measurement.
{"formula": "Na2FeN2", "space_group": "Ibam", "property": "band gap", "method": {"name": "HSE06, without phonons or spin–orbit coupling", "program": "dft", "known_error": "In our tests on 44 magnetic insulators of 3d metals, HSE06 missed the measured gap, mostly an edge of absorption, by 0.7 eV on average, and was usually too wide."}, "notes": ["Whether the gap is direct is judged in the zone of the magnetic cell, which is twice as large as the crystal's primitive cell and folds its bands.", "HSE06 can open a false gap in a magnetic chalcogenide, pnictide or intermetallic compound of V, Cr, Fe, Co or Ni that is really a metal, or make a real gap far too wide: in one of our tests three times the measured one.", "The remaining notes are on the crystal's structure and ground state.", "r²SCAN can give a metal moments that are too large, or that the real one lacks, and can choose the wrong order."], "caution": "The crystal's structure or ground state is in some doubt; see the notes after the results.", "values": {"band_gap_eV": 0.96, "gap_type": "indirect", "least_direct_gap_eV": 1.66}, "structure": {"cell": {"a": 5.753, "b": 9.131, "c": 4.918}, "sites": [["Na", "8j", 0.1183, 0.3458, 0], ["Fe", "4a", 0, 0, 0.25], ["N", "8j", 0.198, 0.0876, 0]], "relaxed_in": "r²SCAN", "starting_structure": "a calculated one, made by putting other elements into a structure from the Materials Project or the Crystallography Open Database and relaxing it with the learned potential PET-OMat"}, "ground_state": {"method": "r²SCAN", "program": "dft", "energy_above_hull_meV_per_atom": 0, "band_gap_eV": 0.0, "magnetic_order": "antiferromagnetic"}, "notes_on_the_results": {"notes": ["The structure was relaxed as a metal's, since r²SCAN leaves it no gap.", "The remaining notes are on the crystal's structure and ground state.", "The ground state's bands, in r²SCAN, touch or overlap only slightly, and that functional can close a real gap."]}, "run_times": {"this_property": ["HSE06 single point with band energies, 2 runs (20 atoms, 64 k-points, bands at 5 k-points, spin-polarised): 51 s each on 16 vCPUs (AMD EPYC).", "PBEsol+U single point, 3 runs (20 atoms, 15 k-points, spin-polarised): 7 to 24 s each on 4 vCPUs (Intel Xeon), summing to 42 s.", "PBEsol+U search for the lowest filling of the orbitals (20 atoms, 15 k-points, spin-polarised, light settings): 11 s on 4 vCPUs (Intel Xeon).", "Together these used 31 vCPU-minutes."]}}